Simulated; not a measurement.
{"formula": "La5Bi4As", "space_group": "I4/mmm", "property": "relaxed structure and formation energy", "method": {"name": "r²SCAN+rVV10", "program": "dft"}, "notes": ["A learned potential took the relaxation's first steps, and DFT finished it. No distortion of lower symmetry was looked for, except any that an order of spins or orbitals brings, so the crystal may be unstable against one.", "The hull is built from a list of measured and predicted phases of these elements, in the same method. Most of those were relaxed by a learned potential and then loosely by DFT, which in a few left the potential's cell as it was.", "Without spin–orbit coupling, which lowers free atoms of Tl, Pb, Bi and Po, the cohesive energy is too high.", "The states at the Fermi level are averaged over about 0.1 eV.", "A label such as La1 counts that element's sites, in the structure's order.", "The formation energy is relative to double hcp La, rhombohedral Bi and grey As.", "Our list of phases has no other structure of this formula, so none was compared."], "structure": {"cell": {"a": 4.63, "c": 32.652}, "sites": [["La", "2a", 0, 0, 0], ["La", "4e", 0, 0, 0.1999], ["La", "4e", 0, 0, 0.4053], ["Bi", "4e", 0, 0, 0.0992], ["Bi", "4e", 0, 0, 0.3018], ["As", "2b", 0, 0, 0.5]], "relaxed_in": "r²SCAN+rVV10", "before_relaxation": {"source": "a calculated one from the Alexandria database", "space_group": "I4/mmm", "cell": {"a": 4.649, "c": 32.772}, "sites": [["La", "2a", 0, 0, 0], ["La", "4e", 0, 0, 0.2001], ["La", "4e", 0, 0, 0.4058], ["Bi", "4e", 0, 0, 0.0993], ["Bi", "4e", 0, 0, 0.3021], ["As", "2b", 0, 0, 0.5]]}}, "values": {"formation_energy_eV_per_atom": -1.38, "energy_above_hull_meV_per_atom": 31, "cohesive_energy_eV_per_atom": 4.82, "band_gap_eV": 0.0, "states_at_fermi_level_per_eV_per_atom": 0.08, "unenhanced_sommerfeld_coefficient_mJ_per_K2_per_mol_of_atoms": 0.19, "density_g_per_cm3": 7.62, "volume_Å3_per_atom": 34.99, "magnetic_order": "none", "formation_energy_with_spin_orbit_eV_per_atom": -1.377, "band_gap_with_spin_orbit_eV": 0.0, "states_at_fermi_level_with_spin_orbit_per_eV_per_atom": null, "dimensions_of_bonding": 3, "is_polar": false, "nearest_neighbours_Å": {"La–As": 3.09, "La–Bi": 3.24}, "neighbours": {"La1": "2 Bi at 3.24 Å and 4 As at 3.27 Å", "La2": "6 Bi (4 at 3.27, 1 at 3.29 and 1 at 3.33 Å) [octahedron]", "La3": "1 As at 3.09 Å and 5 Bi (4 at 3.28 and 1 at 3.38 Å)", "Bi1": "6 La (1 at 3.24, 4 at 3.28 and 1 at 3.29 Å) [octahedron]", "Bi2": "6 La (4 at 3.27, 1 at 3.33 and 1 at 3.38 Å) [octahedron]", "As": "6 La (2 at 3.09 and 4 at 3.27 Å) [AsLa₆ octahedron]"}, "lowest_mixture_of_other_formulas": [{"formula": "LaBi", "space_group": "Fm-3m", "share_of_atoms": 0.8, "formation_energy_eV_per_atom": -1.305, "structure_is_from": "the Materials Project"}, {"formula": "LaAs", "space_group": "Fm-3m", "share_of_atoms": 0.2, "formation_energy_eV_per_atom": -1.834, "structure_is_from": "the Materials Project"}], "energy_above_that_mixture_meV_per_atom": 31}, "notes_on_the_results": {"notes": ["The values with spin–orbit coupling rest on a further run, with no atom moved. All the others leave it out. Its states at the Fermi level have no value with spin–orbit coupling, since the further runs, on their own k-points, don't agree well enough with the ground state.", "Through its 4 As, La1 shares edges with 4 La, and corners with 12 La (La–As–La 90 to 180°). Through its 1 As, La3 shares corners with 5 La (La–As–La 90 to 180°). That count leaves out Bi.", "No lower state came from starting with parallel spins.", "It has no gap, as the valence and conduction bands overlap, by at least 0.22 eV.", "With spin–orbit coupling it has no gap, as the valence and conduction bands overlap by at least 0.25 eV. Without it there is none, as they overlap by at least 0.22 eV. The two overlaps come from different k-points, so a change in them needn't all be the coupling's."], "on_the_method": {"known_error": "On compounds with a large volume per atom in our tests, it missed measured formation enthalpies by 0.06 eV per atom and volumes by 1.7% on average. Its competing phases and elements may have used any of our builds. Put on one zero, their energies agreed within 0.13 meV per atom in nine of ten, but about one magnetic run in fifty ended in another state."}}, "run_times": {"relaxation_and_ground_state": ["The learned potential PET-MAD, first guess at the structure, which DFT may not use (10 atoms): 13 s on 4 vCPUs (AMD EPYC).", "r²SCAN+rVV10 single point, 5 runs (10 atoms): from 14 s (128 k-points, light settings) to 22 s (128 k-points, spin-polarised, light settings) on 4 vCPUs (AMD EPYC), summing to 85 s.", "r²SCAN+rVV10 relaxation (10 atoms, 128 k-points, 5 steps): 10 s on 16 vCPUs (AMD EPYC).", "r²SCAN+rVV10 single point with band energies, 2 runs (10 atoms, 144 k-points): 17 s (bands at 91 k-points) and 25 s (bands at 218 k-points) on 16 vCPUs (AMD EPYC).", "r²SCAN+rVV10 single point with band energies, 2 runs (10 atoms, 144 k-points): 13 s (bands at 6 k-points) and 19 s (bands at 10 k-points) on 4 vCPUs (AMD EPYC).", "r²SCAN+rVV10 single point with density of states (10 atoms, 49 k-points, 392-point k-mesh for the density of states): 10 s on 16 vCPUs (AMD EPYC).", "r²SCAN+rVV10+SOC single point with density of states (10 atoms, 49 k-points, 392-point k-mesh for the density of states): 19 s on 16 vCPUs (AMD EPYC).", "r²SCAN+rVV10+SOC single point with band energies (10 atoms, 49 k-points, bands at 11 k-points): 19 s on 16 vCPUs (AMD EPYC).", "Together these used 35 vCPU-minutes."]}}